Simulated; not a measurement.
{"formula": "MgZn2Se3", "space_group": "Cc", "property": "surface energy and band edges", "of": {"face": "(1 0 1)", "terminations": ["MgZn2Se3, with MgZn2Se3 at 2.04 Å beneath it as cut", "MgZn2Se3, with MgZn2Se3 at 2.04 Å beneath it as cut"]}, "method": {"name": "r²SCAN on a slab, with HSE06 for the band edges that are marked so", "program": "dft", "known_error": "In our tests on ten faces, ionisation energies were on average 0.4 eV off in HSE06 and 0.8 in r²SCAN, and up to 1.1 and 1.7 too low (MgO), and seven faces' affinities 0.3 and 0.4 eV off on average, and up to 0.9 and 1.2; the surface energy is untested."}, "notes": ["The cut breaks 5.7 Zn–Se (2.45 to 2.47 Å) and 2.8 Mg–Se (2.55 to 2.57 Å) bonds per nm², for the two new faces together.", "The slab's two sides end in the same planes, but their atoms may lie differently, so its energy and stress are their means, and any pair of numbers has one for each.", "The slab is bare and stoichiometric. A learned potential (PET-OMat) chose its cut and starting positions, from which r²SCAN relaxed it, with its middle held. A reconstruction may have been missed.", "The remaining notes are on the crystal's structure and ground state.", "The gap in r²SCAN is typically 20 to 30% too narrow, by our tests."], "structure": {"cell": {"a": 7.051, "b": 12.238, "c": 7.042, "beta": 109.34}, "sites": [["Mg", "4a", 0, 0.0856, 0], ["Zn", "4a", 0.0007, 0.2527, 0.5005], ["Zn", "4a", 0.0019, 0.4172, 0.0005], ["Se", "4a", 0.37, 0.411, 0.1162], ["Se", "4a", 0.3714, 0.2432, 0.629], ["Se", "4a", 0.3861, 0.0824, 0.1296]], "relaxed_in": "r²SCAN", "starting_structure": "a calculated one from the Alexandria database", "slab": {"atoms": 96, "thickness_A": 16.3, "surface_cell": {"a": 11.5, "b": 12.24, "gamma": 90.0}}}, "values": {"mean_surface_energy_J_per_m2": 0.46, "ionisation_energy_eV": [6.08, 6.09], "electron_affinity_eV": [3.77, 3.78], "ionisation_energy_hse06_eV": [6.43, 6.44], "electron_affinity_hse06_eV": [3.64, 3.65], "mean_tensile_surface_stress_averaged_over_directions_N_per_m": 0.2, "outer_atoms_move_out_from_slab_middle_A": [{"Se": 0.15, "Mg": -0.37, "Zn": -0.49}, {"Se": 0.15, "Mg": -0.41, "Zn": -0.49}]}, "ground_state": {"method": "r²SCAN", "program": "dft", "energy_above_hull_meV_per_atom": 13, "magnetic_order": "none"}, "run_times": {"this_property": ["The learned potential PET-OMat, first guess at the structure, which DFT may not use (12 atoms): 12 s on 4 vCPUs (AMD EPYC).", "The learned potential PET-OMat, screening and relaxations of candidate slabs, 3 runs (at most 128 atoms): from 36 s (1 face) to 2.5 min (15 faces) on 16 vCPUs, summing to 4.0 min.", "r²SCAN single point, 10 runs (cell with vacuum): from 19 s (36 atoms, 9 k-points) to 1.8 min (108 atoms, 6 k-points) on 16 vCPUs, summing to 7.8 min.", "r²SCAN single point, 2 runs (24 atoms, 4 k-points, cell with vacuum): 14 to 30 s each on 4 vCPUs.", "r²SCAN single point, 5 runs: from 11 s (12 atoms, 48 k-points) to 89 s (24 atoms, 9 k-points, cell with vacuum) on 4 vCPUs, summing to 3.2 min.", "r²SCAN single point (72 atoms, 6 k-points, cell with vacuum): 57 s on 16 vCPUs (AMD EPYC).", "r²SCAN relaxation in a fixed cell, 2 runs (24 atoms, 9 k-points, cell with vacuum, 4 steps): 39 s to 1.9 min each on 4 vCPUs.", "r²SCAN relaxation in a fixed cell (72 atoms, 3 k-points, cell with vacuum, 4 steps): 37 s on 16 vCPUs (AMD EPYC).", "r²SCAN relaxation in a fixed cell, 5 runs (cell with vacuum): from 18 s (36 atoms, 9 k-points, 4 steps) to 2.1 min (108 atoms, 3 k-points, 4 steps) on 16 vCPUs (AMD EPYC), summing to 4.9 min.", "r²SCAN single point with band energies, 4 runs (cell with vacuum): from 50 s (36 atoms, 9 k-points, bands at 20 k-points) to 3.2 min (108 atoms, 6 k-points, bands at 11 k-points) on 16 vCPUs, summing to 7.3 min.", "r²SCAN single point with band energies, 2 runs (12 atoms, bands at 1 k-point): 18 s (36 k-points) and 18 s (3×3×3 k-mesh) on 4 vCPUs (Intel Xeon).", "HSE06 single point, 5 runs: from 13 s (12 atoms, 36 k-points) to 5.4 min (72 atoms, 2 k-points, cell with vacuum) on 16 vCPUs, summing to 7.7 min.", "Together these used 9.4 vCPU-hours.", "These runs were for 4 cuts of its faces together."]}}